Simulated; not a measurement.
{"formula": "Sc3Os2Al", "space_group": "P4/mmm", "property": "electric field gradients and quadrupole couplings", "method": {"name": "r²SCAN", "program": "dft", "known_error": "These runs use's own PAW data, which differ from the ground state's."}, "notes": ["The gradients are for atoms at rest. Vzz is the tensor's principal value of largest size. A coupling is the size of eQVzz/h, for the isotope's tabulated quadrupole moment Q (Stone, IAEA, INDC(NDS)-0833, 2021). A site's number counts its element's sites in the structure's order.", "Spin–orbit coupling is left out, which can move the gradients at and beside Os. In our tests it moved some heavy elements' by next to nothing, and Bi's in Bi₂Se₃ by over half.", "We haven't compared a gradient at Os with measurement, so the known error doesn't cover it."], "caution": "Some of these results are doubtful; see the notes after them.", "values": {"sites": {"Sc1": {"Vzz_1e21_V_per_m2": null}, "Sc2": {"Vzz_1e21_V_per_m2": 1.69, "asymmetry": 0.0, "isotope": "45Sc", "quadrupole_coupling_size_MHz": 9.01, "highest_NQR_line_MHz": 1.93}, "Os": {"Vzz_1e21_V_per_m2": 2.32, "asymmetry": 0.0, "Vzz_axis": "along c", "isotope": "189Os", "quadrupole_coupling_size_MHz": 48.3, "highest_NQR_line_MHz": 24.1}, "Al": {"Vzz_1e21_V_per_m2": -0.75, "asymmetry": 0.0, "isotope": "27Al", "quadrupole_coupling_size_MHz": 2.64, "highest_NQR_line_MHz": 0.793}}}, "structure": {"cell": {"a": 3.287, "c": 9.69}, "sites": [["Sc", "1a", 0, 0, 0], ["Sc", "2g", 0, 0, 0.3137], ["Os", "2h", 0.5, 0.5, 0.1672], ["Al", "1d", 0.5, 0.5, 0.5]], "relaxed_in": "r²SCAN", "starting_structure": "a calculated one, made by putting other elements into a structure from the Materials Project or the Crystallography Open Database and relaxing it with the learned potential PET-OMat"}, "ground_state": {"method": "r²SCAN", "program": "dft", "energy_above_hull_meV_per_atom": 30, "magnetic_order": "none"}, "notes_on_the_results": {"notes": ["In 10²¹ V/m², Vzz comes out as +0.07 (asymmetry 0.00) at Sc1. That isn't given as a value, since it changes much with the k-points.", "By Löwdin's projections in the DFT code, Os's d orbitals hold 7.23 electrons, and dxy + dx²−y² − (dxz + dyz)/2 − dz² is +0.01, with z along the axis of Vzz. These counts move charge from anions to cations, so they compare only between sites with like neighbours, and to about 0.03 electron. A positive imbalance makes Vzz more positive, but uneven p orbitals, which aren't counted, often outweigh it.", "At Sc2 and Al, a coarser mesh of k-points may change the gradient by up to a quarter, or by 0.04 × 10²¹ V/m² where it is small."]}, "run_times": {"this_property": ["r²SCAN single point with electric field gradients (6 atoms, 3,888 k-points): 78 s on 4 vCPUs (Intel Xeon).", "r²SCAN single point with electric field gradients on a coarser k-mesh as a check (6 atoms, 1,800 k-points): 19 s on 4 vCPUs (Intel Xeon).", "r²SCAN single point (6 atoms, 864 k-points): 5 s on 4 vCPUs (AMD EPYC).", "Together these used 6.8 vCPU-minutes."]}}